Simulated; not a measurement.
{"material": "amorphous Al₀.₉Ga₀.₁O₀.₉₁N₀.₃₉ on GaN", "family": "amorphous insulators on GaN and silicon carbide", "design": {"channel": "GaN", "host": "Al", "guest": "Ga", "share": 0.1, "nitrogen": 0.3}, "what": "one cell of amorphous Al₀.₉Ga₀.₁O₀.₉₁N₀.₃₉", "formula": "Al50Ga6N22O51", "method": "Quenched from the melt with the learned potential PET-MAD, which also gave the vibrations, and relaxed with its cell in r²SCAN (our DFT code). The gap with vibrations is from one snapshot, so its difference from the gap at rest is noisy. A gap is at Γ. It passes over one filled level for every 20 anions, and up to as many empty ones that are spread over fewer than ten atoms. The optical permittivity is from r²SCAN in VASP.", "check_against_measurements": {"summary": "Barriers for holes were compared with 18 photoemission values from three groups, mostly of simple oxides on GaN. A change of insulator within one group's values was 0.63 eV off, against 1.03 eV for predicting no change, but among the metal oxides alone it was hardly better than predicting no change. Barriers for electrons failed the same check (1.6 eV off, no better than no change), and oxynitrides, the interface's own dipole and the other properties are unchecked.", "properties": {"barrier for holes": {"bar": "missed, with an error in a change of 0.63 eV, where 0.5 was allowed and predicting no change gives 1.03", "least_change_taken_as_resolved": "0.65 eV"}}, "failed": {"barrier for electrons": "an error in a change of 1.63 eV, against a bar of 0.50 and 1.60 for predicting no change"}}, "known_limit": "Against 12 measured cases on GaN and SiC, ten of this method's conduction edges were within about 0.8 eV, as often high as low. MgO's was about 3 eV too low, and that of an oxide of Al and Ti 1.5 eV too high. So a change in the barrier for electrons between insulators was no better than predicting none.", "caveats": ["By our own rule, a cell is partly crystallised if its cations' strongest Bragg peak is over half a perfect crystal's. Glassy ones have 0.15 to 0.4 of it, and some lie between.", "The hybrid's gaps of these glasses can miss those of real films by about 2 eV either way. Silica's is 9.9 eV against a measured 8.9 (Afanas'ev and Stesmans, 2000), and MgO's barriers on GaN are 2.3 eV for holes and 0.1 for electrons, against a measured 1.2 and 2.8 (Supardan and colleagues, 2019)."], "quench_ps": 13.8, "partly_crystallised": false, "gap_ev": {"r2scan": 3.263, "hse06": 4.147, "dielectric_dependent_pbe0": 5.391, "dielectric_dependent_pbe0_with_vibrations": 5.382}, "cations": {"Al": {"anions_around": 4.34, "median_bond_angstrom": 1.836}, "Ga": {"anions_around": 3.833, "median_bond_angstrom": 1.905}}, "largest_force_left_ev_angstrom": 0.044, "structure_from_learned_potential": {"lattice_angstrom": [[11.411, 0.0, 0.0], [0.0, 11.411, 0.0], [0.0, 0.0, 11.411]], "sites_fractional": [["O", 0.2873, 0.436, 0.8261], ["O", 0.9011, 0.3808, 0.4226], ["O", 0.1591, 0.0029, 0.8927], ["O", 0.115, 0.128, 0.092], ["Al", 0.8062, 0.709, 0.2313], ["O", 0.8873, 0.9595, 0.4782], ["O", 0.179, 0.0706, 0.309], ["Ga", 0.6086, 0.7974, 0.6876], ["O", 0.5532, 0.6096, 0.9452], ["Al", 0.2434, 0.7597, 0.7445], ["Ga", 0.9185, 0.5994, 0.9924], ["Al", 0.1612, 0.6295, 0.5128], ["Al", 0.6787, 0.6913, 0.004], ["Al", 0.7803, 0.5736, 0.7345], ["Al", 0.0145, 0.2131, 0.7565], ["Al", 0.3255, 0.5025, 0.6902], ["N", 0.2579, 0.8378, 0.6083], ["O", 0.2172, 0.4245, 0.0375], ["Al", 0.677, 0.055, 0.7194], ["Al", 0.6376, 0.9095, 0.1927], ["O", 0.5384, 0.0656, 0.6255], ["O", 0.3667, 0.6441, 0.743], ["O", 0.2976, 0.7963, 0.8822], ["N", 0.7604, 0.1702, 0.6031], ["Al", 0.4246, 0.3193, 0.2418], ["Al", 0.5139, 0.9649, 0.5081], ["O", 0.891, 0.2282, 0.1895], ["Ga", 0.9585, 0.0809, 0.1129], ["O", 0.7447, 0.4258, 0.2326], ["O", 0.3189, 0.6068, 0.9791], ["N", 0.6885, 0.4343, 0.7412], ["Al", 0.5488, 0.914, 0.9243], ["O", 0.6738, 0.9842, 0.862], ["O", 0.6901, 0.5011, 0.4865], ["Al", 0.985, 0.3921, 0.9046], ["Al", 0.2607, 0.9132, 0.9746], ["O", 0.1078, 0.4912, 0.4647], ["N", 0.0467, 0.5497, 0.875], ["N", 0.6501, 0.8487, 0.0386], ["O", 0.9019, 0.329, 0.7863], ["Al", 0.2644, 0.6891, 0.2791], ["Al", 0.1814, 0.1599, 0.9113], ["O", 0.5225, 0.0257, 0.2092], ["O", 0.2736, 0.1798, 0.5119], ["N", 0.9612, 0.0647, 0.7182], ["O", 0.6403, 0.0221, 0.4301], ["Al", 0.0188, 0.9567, 0.829], ["O", 0.2559, 0.8429, 0.2855], ["Al", 0.3645, 0.3546, 0.9451], ["N", 0.3555, 0.3949, 0.3713], ["N", 0.6966, 0.3616, 0.0157], ["O", 0.86, 0.6116, 0.3495], ["Al", 0.8274, 0.3552, 0.1151], ["O", 0.5295, 0.2698, 0.4966], ["Al", 0.7617, 0.9636, 0.9911], ["O", 0.9656, 0.1508, 0.4265], ["O", 0.4152, 0.9768, 0.9568], ["Al", 0.6081, 0.3998, 0.1474], ["O", 0.7336, 0.0456, 0.13], ["N", 0.7773, 0.6037, 0.8989], ["Al", 0.6241, 0.1567, 0.5219], ["Al", 0.747, 0.9032, 0.4574], ["Ga", 0.3712, 0.7691, 0.5235], ["O", 0.7452, 0.8449, 0.2913], ["N", 0.9976, 0.9534, 0.2248], ["O", 0.0557, 0.2561, 0.9085], ["Al", 0.3952, 0.106, 0.0535], ["Al", 0.9652, 0.2683, 0.3289], ["O", 0.0487, 0.3053, 0.6152], ["N", 0.9232, 0.9659, 0.9803], ["Al", 0.0335, 0.6369, 0.7365], ["Al", 0.3825, 0.2989, 0.5001], ["O", 0.5084, 0.3735, 0.8845], ["Ga", 0.7584, 0.2896, 0.7203], ["N", 0.9196, 0.568, 0.6283], ["Al", 0.9853, 0.8518, 0.09], ["Al", 0.636, 0.6733, 0.4974], ["O", 0.1744, 0.5966, 0.6649], ["Al", 0.399, 0.9339, 0.2583], ["Al", 0.9877, 0.4309, 0.5492], ["Al", 0.2017, 0.5256, 0.918], ["N", 0.5288, 0.8062, 0.5312], ["O", 0.5215, 0.8028, 0.8237], ["O", 0.1744, 0.1805, 0.7505], ["N", 0.3197, 0.2074, 0.9612], ["Al", 0.2451, 0.0423, 0.4472], ["O", 0.668, 0.6453, 0.1645], ["O", 0.7706, 0.7523, 0.4899], ["Al", 0.4195, 0.5329, 0.4303], ["Al", 0.1657, 0.9464, 0.1977], ["O", 0.1106, 0.9752, 0.4908], ["Al", 0.3279, 0.5321, 0.1172], ["Al", 0.6061, 0.4916, 0.62], ["O", 0.1416, 0.851, 0.0701], ["N", 0.4499, 0.4259, 0.1241], ["O", 0.6675, 0.1898, 0.8109], ["Al", 0.6012, 0.2567, 0.9288], ["N", 0.0614, 0.8027, 0.7468], ["Al", 0.4222, 0.6854, 0.8833], ["N", 0.9488, 0.4404, 0.0587], ["O", 0.7108, 0.9183, 0.6405], ["N", 0.6543, 0.6444, 0.6589], ["O", 0.2943, 0.3708, 0.6094], ["O", 0.4568, 0.5028, 0.5804], ["O", 0.3448, 0.198, 0.2002], ["N", 0.3017, 0.6453, 0.4355], ["O", 0.0451, 0.7351, 0.4956], ["Al", 0.1006, 0.858, 0.5916], ["Al", 0.0019, 0.0051, 0.3774], ["Al", 0.9005, 0.6711, 0.4949], ["O", 0.3912, 0.6517, 0.1964], ["Al", 0.1971, 0.4384, 0.3447], ["N", 0.1902, 0.5531, 0.2265], ["N", 0.9005, 0.7186, 0.1037], ["O", 0.5783, 0.2699, 0.2402], ["O", 0.514, 0.8272, 0.258], ["O", 0.3077, 0.9852, 0.1316], ["N", 0.1098, 0.3209, 0.2704], ["O", 0.388, 0.986, 0.4145], ["O", 0.5428, 0.6142, 0.3779], ["Al", 0.6371, 0.4785, 0.8973], ["Al", 0.1964, 0.2555, 0.626], ["O", 0.5453, 0.1593, 0.0307], ["Ga", 0.0897, 0.4412, 0.1465], ["Al", 0.1915, 0.1924, 0.209], ["Al", 0.6139, 0.1392, 0.1664], ["Al", 0.8978, 0.0892, 0.5718], ["Al", 0.7863, 0.4733, 0.3719], ["Al", 0.5338, 0.6788, 0.2379]]}, "structure_after_r2scan": {"lattice_angstrom": [[11.292, 0.235, 0.016], [0.235, 11.438, -0.241], [0.016, -0.241, 11.539]], "sites_fractional": [["O", 0.2813, 0.432, 0.8134], ["O", 0.9068, 0.3841, 0.428], ["O", 0.16, 0.001, 0.887], ["O", 0.117, 0.1172, 0.1064], ["Al", 0.8134, 0.6986, 0.2272], ["O", 0.8868, 0.9571, 0.4699], ["O", 0.1818, 0.0825, 0.3116], ["Ga", 0.6054, 0.7971, 0.6939], ["O", 0.5493, 0.6093, 0.9488], ["Al", 0.2346, 0.7519, 0.7456], ["Ga", 0.9212, 0.5922, 0.9912], ["Al", 0.161, 0.6596, 0.5226], ["Al", 0.6753, 0.6871, 0.0044], ["Al", 0.7744, 0.5717, 0.7381], ["Al", 0.0213, 0.2015, 0.7403], ["Al", 0.3205, 0.5044, 0.6833], ["N", 0.2325, 0.8134, 0.6043], ["O", 0.2371, 0.4212, 0.0301], ["Al", 0.6656, 0.0543, 0.7332], ["Al", 0.637, 0.9008, 0.1921], ["O", 0.5335, 0.0693, 0.6299], ["O", 0.3662, 0.6377, 0.746], ["O", 0.2952, 0.7958, 0.8783], ["N", 0.7573, 0.1616, 0.6136], ["Al", 0.4284, 0.3358, 0.242], ["Al", 0.5157, 0.9608, 0.5171], ["O", 0.8951, 0.2273, 0.191], ["Ga", 0.9576, 0.078, 0.1185], ["O", 0.7584, 0.4253, 0.2351], ["O", 0.3162, 0.6064, 0.9744], ["N", 0.6786, 0.4353, 0.7427], ["Al", 0.5492, 0.9107, 0.93], ["O", 0.6646, 0.9954, 0.8795], ["O", 0.6872, 0.502, 0.4839], ["Al", 0.9914, 0.3816, 0.8962], ["Al", 0.2607, 0.9131, 0.9731], ["O", 0.1063, 0.5115, 0.4677], ["N", 0.046, 0.5415, 0.8716], ["N", 0.6543, 0.8458, 0.0382], ["O", 0.9004, 0.311, 0.7875], ["Al", 0.2555, 0.699, 0.2738], ["Al", 0.2, 0.1475, 0.8726], ["O", 0.5283, 0.0225, 0.2247], ["O", 0.281, 0.1832, 0.4996], ["N", 0.9803, 0.0424, 0.7008], ["O", 0.6415, 0.0112, 0.4395], ["Al", 0.0165, 0.9479, 0.8364], ["O", 0.251, 0.8542, 0.2842], ["Al", 0.3497, 0.3436, 0.9202], ["N", 0.3505, 0.3986, 0.3729], ["N", 0.6987, 0.3591, 0.0207], ["O", 0.8607, 0.6118, 0.3527], ["Al", 0.8364, 0.3512, 0.1125], ["O", 0.5335, 0.265, 0.4925], ["Al", 0.7606, 0.9622, 0.9975], ["O", 0.9593, 0.1509, 0.4252], ["O", 0.4111, 0.9721, 0.9623], ["Al", 0.6201, 0.405, 0.1597], ["O", 0.7357, 0.0436, 0.1357], ["N", 0.7767, 0.5964, 0.9024], ["Al", 0.6229, 0.15, 0.5301], ["Al", 0.7547, 0.8975, 0.4276], ["Ga", 0.3616, 0.7821, 0.5137], ["O", 0.7557, 0.8422, 0.2803], ["N", 1.0, 0.9534, 0.2254], ["O", 0.0741, 0.2478, 0.8873], ["Al", 0.3903, 0.1106, 0.0517], ["Al", 0.9676, 0.2685, 0.3312], ["O", 0.0535, 0.3118, 0.6155], ["N", 0.9241, 0.9623, 0.9833], ["Al", 0.0287, 0.6361, 0.7406], ["Al", 0.3856, 0.3012, 0.4916], ["O", 0.501, 0.3745, 0.9074], ["Ga", 0.7506, 0.2871, 0.7262], ["N", 0.9149, 0.571, 0.6333], ["Al", 0.992, 0.8479, 0.093], ["Al", 0.6272, 0.676, 0.498], ["O", 0.1722, 0.5966, 0.6667], ["Al", 0.4022, 0.928, 0.2598], ["Al", 0.9945, 0.4403, 0.5493], ["Al", 0.2027, 0.5244, 0.9151], ["N", 0.5189, 0.806, 0.5428], ["O", 0.5217, 0.7974, 0.8312], ["O", 0.1841, 0.1617, 0.7201], ["N", 0.3298, 0.1949, 0.9361], ["Al", 0.2443, 0.0445, 0.4436], ["O", 0.6744, 0.6425, 0.16], ["O", 0.7583, 0.7585, 0.4871], ["Al", 0.4168, 0.5378, 0.4252], ["Al", 0.1679, 0.9624, 0.1928], ["O", 0.1146, 0.9774, 0.4882], ["Al", 0.3334, 0.5419, 0.1134], ["Al", 0.6038, 0.4954, 0.6171], ["O", 0.1487, 0.8582, 0.0676], ["N", 0.4718, 0.4677, 0.167], ["O", 0.6584, 0.1945, 0.8165], ["Al", 0.5965, 0.2538, 0.9439], ["N", 0.0562, 0.7984, 0.7595], ["Al", 0.4195, 0.6845, 0.8828], ["N", 0.9572, 0.4297, 0.051], ["O", 0.7063, 0.9147, 0.6708], ["N", 0.6542, 0.6445, 0.6564], ["O", 0.2993, 0.3695, 0.6065], ["O", 0.4535, 0.5083, 0.573], ["O", 0.3444, 0.2214, 0.1817], ["N", 0.2957, 0.654, 0.4255], ["O", 0.026, 0.7496, 0.5099], ["Al", 0.0796, 0.8816, 0.6078], ["Al", 0.0051, 0.0044, 0.3765], ["Al", 0.8922, 0.6751, 0.5027], ["O", 0.3782, 0.6775, 0.1801], ["Al", 0.1926, 0.4529, 0.3456], ["N", 0.1916, 0.5552, 0.22], ["N", 0.9169, 0.7113, 0.1075], ["O", 0.5814, 0.2748, 0.2404], ["O", 0.5207, 0.8177, 0.2541], ["O", 0.3161, 0.995, 0.1412], ["N", 0.1082, 0.33, 0.2714], ["O", 0.3872, 0.9732, 0.4223], ["O", 0.5382, 0.6183, 0.3749], ["Al", 0.6334, 0.4737, 0.9036], ["Al", 0.2027, 0.2579, 0.6151], ["O", 0.5421, 0.1574, 0.0418], ["Ga", 0.0976, 0.4388, 0.1415], ["Al", 0.1938, 0.198, 0.2126], ["Al", 0.6109, 0.1353, 0.1754], ["Al", 0.8929, 0.0815, 0.5692], ["Al", 0.7913, 0.4759, 0.3754], ["Al", 0.5258, 0.6603, 0.2276]]}, "run_times": ["r²SCAN and HSE06 on the channel's crystal in our DFT code (4 atoms): 11 s on 16 vCPUs (Intel Xeon).", "melt, quench and vibrations of the glass with PET-MAD, 6 runs (129 atoms): 2,273 to 2,385 s each on 4 vCPUs (AMD EPYC).", "r²SCAN relaxation of the glass in our DFT code, 6 runs (129 atoms): 110 to 417 s each on 16 vCPUs (AMD EPYC, Intel Xeon).", "levels of the glass in our DFT code, once with HSE06 and twice with dielectric-dependent PBE0, 6 runs (129 atoms): 195 to 565 s each on 16 vCPUs (Intel Xeon).", "melt and quench of the insulator on the channel with PET-MAD, 10 runs (314 atoms): 904 to 1,890 s each on 16 vCPUs (AMD EPYC, Intel Xeon).", "r²SCAN relaxation of the stack in our DFT code, 10 runs (404 atoms): 297 to 702 s each on 16 vCPUs (AMD EPYC, Intel Xeon)."]}